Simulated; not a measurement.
{"formula": "TaW", "space_group": "Cmmm", "property": "Bader charges", "method": {"name": "r²SCAN, with Bader's analysis of the density", "program": "our DFT code", "known_error": "In our tests on over 100 crystals, our DFT code's and VASP's mean charges of an element differed by 0.01 e in the median, and by about 0.3 e at most, in perchlorates, where our DFT code's match a calculation with all the electrons."}, "notes": ["A Bader charge is not an oxidation state: in a salt it's usually smaller, and in an alloy it also counts how the atoms share the space.", "Our own script averages the atoms' charges, and gives any maximum of the density on a bond between two like atoms of a non-metal or metalloid to those atoms.", "Electrons between the atoms, as in an electride, count as an atom's unless the density has a maximum there.", "The values leave out spin–orbit coupling."], "values": {"mean_charges_e": {"Ta": 0.47, "W": -0.47}, "mean_basin_volumes_Å3": {"Ta": 15.3, "W": 18.2}}, "structure": {"cell": {"a": 3.226, "b": 4.607, "c": 4.518}, "sites": [["Ta", "2a", 0, 0, 0], ["W", "2c", 0.5, 0, 0.5]], "relaxed_in": "r²SCAN", "starting_structure": "a calculated one from the Materials Project"}, "ground_state": {"method": "r²SCAN", "program": "our DFT code", "energy_above_hull_meV_per_atom": 46, "magnetic_order": "none"}, "notes_on_the_results": {"notes": ["The remaining notes are on the crystal's structure and ground state.", "The crystal lies 46 meV per atom above another structure of this formula, one from OQMD in space group Imma."]}, "run_times": {"this_property": ["Our DFT code, r²SCAN single point with Bader charges (2 atoms, 6,912 k-points): 14 s on 4 vCPUs (AMD EPYC)."]}}